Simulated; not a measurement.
{"formula": "CsLiCl2", "space_group": "P4/nmm", "property": "lattice thermal conductivity", "of": {"temperature_K": 300}, "method": {"name": "the phonons' Boltzmann equation with three-phonon, four-phonon and isotope scattering, and wave-like tunnelling between branches, on forces from r²SCAN+rVV10", "program": "The DFT code, phono3py 4.13 and FourPhonon 1.3, with our own scripts for the force constants", "known_error": "In our tests near 300 K, some in PBEsol, crystals that were too anharmonic for this method or had imaginary modes came out at 0.3 to 4 times the measured value."}, "notes": ["The crystal is taken as perfectly ordered, and any mixing of its elements on one kind of site, as in a solid solution, would usually lower the conductivity, and greatly if their masses differ widely.", "An element's sites are numbered in the order in which the structure lists them.", "Wavevectors q are in the reciprocal axes of the conventional cell.", "The remaining notes are on the crystal's structure and ground state.", "The gap of a halide in r²SCAN+rVV10 is typically 25 to 35% too narrow, by our tests."], "caution": "Some of these results are doubtful; see the notes after them.", "structure": {"origin_choice": 2, "cell": {"a": 4.866, "c": 9.348}, "sites": [["Cs", "2c", 0.25, 0.25, 0.3018], ["Li", "2c", 0.25, 0.25, 0.919], ["Cl", "2a", 0.75, 0.25, 0], ["Cl", "2c", 0.25, 0.25, 0.6695]], "relaxed_in": "r²SCAN+rVV10", "starting_structure": "a calculated one from the Materials Project"}, "values": {"conductivity_W_per_m_K": null}, "ground_state": {"method": "r²SCAN+rVV10", "program": "dft", "energy_above_hull_meV_per_atom": 3, "magnetic_order": "none"}, "notes_on_the_results": {"notes": ["The conductivity isn't settled, since at 300 K the calculated widths of its phonons are on average 13.1% of their frequencies, and we trust this perturbation theory only up to 8%. The fitted force constants give no imaginary phonon.", "The solution itself came to 1.34 W/(m K), as a mean over directions. That and the figures below may be far off, and count as no values. In our tests, crystals that were too anharmonic mostly came out at 0.4 to 0.9 times their measured conductivities, but CuI at 4 times. The force constants were fitted to the forces in 90 randomly displaced supercells, with Born charges found by perturbation theory with r²SCAN.", "By direction, the solution came to 1.60 W/(m K) in the plane of a and b, and 0.83 along c.", "The heat capacity is 1.41 MJ/(m³ K). In displacements as large as classical thermal motion's, the cubic forces are 27% of the harmonic ones. The strongest bonds set that figure, which says little of a loosely held atom. Over all the modes, most of which carry little heat, the phonons' widths are on average 13.1% of their frequencies. Four-phonon collisions make 17% of the scattering of those that carry the heat.", "Half of the heat is carried by phonons below 40 cm⁻¹, and nine tenths below 139, in a spectrum that reaches 420 and whose widest gap runs from 326 to 363. Half is carried by free paths of over 6.9 nm, in modes that hold 2.6% of the heat capacity. Half is carried by phonons that are faster than 2.1 km/s, and half by those that live longer than 3.6 ps. These medians follow whichever modes still carry the heat, so more scattering can raise them.", "By frequency, in steps of 20 cm⁻¹ from zero, the shares of the heat are 19, 32, 24, 7, 4, 3, 2, 4 and 3%, with 3% above 180. By branch, counted from the lowest at each wavevector, the first 6 carry 25, 23, 15, 6, 8 and 3%, and the other 18 together 20%.", "These are the 8 modes with the largest shares of the heat on this mesh of 1,183 wavevectors, each with its number of equivalent wavevectors, its frequency, speed and lifetime, and their joint share: branch 3 at q = (1/13, 0, 1/7), ×8, 21 cm⁻¹, 2.9 km/s, 18 ps, 2.6%; branch 2 at q = (1/13, 1/13, 1/7), ×8, 20 cm⁻¹, 3.0 km/s, 15 ps, 2.0%; branch 1 at q = (1/13, 0, 0), ×4, 7 cm⁻¹, 1.4 km/s, 100 ps, 2.0%; branch 2 at q = (2/13, 1/13, 1/7), ×16, 24 cm⁻¹, 2.5 km/s, 10 ps, 1.7%; branch 1 at q = (2/13, 1/13, 1/7), ×16, 19 cm⁻¹, 2.9 km/s, 7.4 ps, 1.6%; branch 1 at q = (1/13, 0, 1/7), ×8, 16 cm⁻¹, 2.6 km/s, 14 ps, 1.6%; branch 3 at q = (1/13, 0, 0), ×4, 18 cm⁻¹, 3.2 km/s, 14 ps, 1.6%; branch 2 at q = (1/13, 0, 1/7), ×8, 17 cm⁻¹, 2.2 km/s, 18 ps, 1.5%. The modes nearest Γ also stand for the longer waves that the mesh misses, so their shares, and those of the lowest frequencies, depend on the mesh. The four-phonon rates are sampled at random, so the lifetime and share of a mode that is scattered mostly that way can be far off.", "It would be 20% higher without four-phonon scattering, the same with one isotope of each element, and 1% lower by relaxation times, which treat every collision as resisting the flow. Tunnelling between modes gives 14% of it, or 0.18 W/(m K), which is left out of the shares of the heat above. Our own correction for the longest sound waves, which phono3py's mesh samples poorly, gives 7% of the conductivity. In grains of 100 nm, whose walls scatter every phonon, it is 1.16 W/(m K), or 87% as much. That includes 0.18 W/(m K) of tunnelling, which was calculated again with the walls' scattering added to the modes' widths. Of the heat in those grains, tunnelling aside, half is carried below 44 cm⁻¹ and nine tenths below 145, and the lowest three branches carry 57%. With tunnelling, the conductivity within such a grain is 1.43 W/(m K) along a, 1.43 along b and 0.62 along c. Tunnelling isn't calculated again for the mean values without four-phonon scattering and with one isotope of each element, but is held at 0.18 W/(m K).", "By the fitted force constants, the lowest optical mode at Γ is 34 cm⁻¹, moving the atoms mostly perpendicular to c, with 82% of its kinetic energy on Cs and 17% on Cl (17% on Cl2); and the lowest mode of the waves that double the cell, at Z, is 16 cm⁻¹, moving the atoms mostly perpendicular to c, with 62% of its kinetic energy on Cs and 35% on Cl (19% on Cl1 and 16% on Cl2). Under 40 cm⁻¹ the fit can be off by tens of cm⁻¹, and can hide a weak instability. A mode can be low because its atoms are heavy, so these shares needn't show which atom is held most loosely.", "At 300 K its phonons are strongly damped. Heat then also shifts their frequencies, which is left out, and can change the value by a third or more.", "A separate calculation of its harmonic spectrum, by frozen waves, found no imaginary mode at its own wavevectors."]}, "run_times": {"this_property": ["Drawing of randomly displaced supercells: 1 s on 4 vCPUs (AMD EPYC).", "r²SCAN+rVV10 single point, 34 runs: from 10 s (24 atoms, 2×2×2 k-mesh) to 19 s (32 atoms, 6 k-points) on 4 vCPUs (AMD EPYC), summing to 7.8 min.", "r²SCAN+rVV10 single point, 60 runs: from 4 s (32 atoms, 2×2×2 k-mesh) to 12 s (40 atoms, 2×2×2 k-mesh) on 16 vCPUs (AMD EPYC), summing to 7.2 min.", "r²SCAN DFPT permittivity and Born charges with their ground state (8 atoms, 75 k-points, further k-points of its own for the field's response): 8 s on 16 vCPUs (AMD EPYC).", "phono3py and FourPhonon, phonon Boltzmann transport with three-phonon scattering and randomly sampled four-phonon processes, after a fit of force constants to given forces (8 atoms, 1,183 three-phonon q-points): 2.4 min on 16 vCPUs (AMD EPYC).", "Together these used 3.1 vCPU-hours."]}}